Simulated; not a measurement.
{"material": "LiPt7", "space_group": "Fm-3m (225)", "method": "Plane-wave PAW DFT in our DFT code, on a perfect, fully ordered crystal, which may really be disordered, or stable only at another pressure or temperature. The main method, r²SCAN, relaxed it at 0 K within its space group, and searched its primitive cell for a lower electronic or magnetic state. Its Fermi surface is in r²SCAN, PBEsol, LAK (the meta-GGA of Lebeda, Aschebrock and Kümmel), HSE06 and r²SCAN with spin–orbit coupling, all from that structure and any moments, with no further search. Spin–orbit coupling is left out unless it's named. The interpolated bands were cut into sheets at a row of energies, for a thermal mean at 295 K, and Chambers's formula was summed over the electrons' semiclassical orbits on them, without magnetic breakdown. Except in any section on phonons, the scattering isn't calculated. Every state is assumed to have either the same mean free path λ or the same relaxation time, whose size then cancels from the weak-field Hall coefficient. In r²SCAN, PBEsol, LAK, HSE06 and r²SCAN with spin–orbit coupling the sheets are the program's coarser ones, since the run with the usual ones failed. The Hall tensors for assumed scattering in r²SCAN, PBEsol, LAK, HSE06 and r²SCAN with spin–orbit coupling, at 295 K, and any bands' parts of them, come instead from further runs, in which our own code summed the weak-field limit of Chambers's formula over the sheets' triangles, with no orbits. Those sheets were cut at the usual accuracy, though in r²SCAN, PBEsol, LAK and r²SCAN with spin–orbit coupling without the program's optional refinement.", "definitions": "The Hall tensor R is that of E = (R B) × J, and is negative for electrons. Its mean is a third of its trace. The Hall density is 1/|eR|, from that mean, and counts the carriers only for a single round pocket. ρλ is the resistivity times an equal path, and its mean is that of the mean conductivity. The Hall mobility is the size of the mean R over the mean resistivity, so in an anisotropic metal it mixes directions. It's left out where the anisotropy is extreme, or puts it above the mobility for every choice of axes. The ballistic conductance is per area of the named plane. x lies along a, y in the plane of a and b, and z at right angles to both.", "tests": "Our tests, as shares of a Hall tensor's largest component (or of 0.5e-10 m³/C, if that is more), for assumed scattering: in the main method, finer meshes and sheets moved about 4,000 metals' tensors at 0 K by a median 0.3%, about one in 100 by over 10%, and the worst by 56%. Our own sum over the triangles stands in for the orbits where the usual sheets failed, where ρλ differs over tenfold between directions, or where the tensors at 0 and 295 K lie very far apart. In PBEsol, VASP with BoltzTraP2 repeated 131 cells of up to 8 atoms within a median 2.5% for equal paths and 5% for equal times, though a tenth were over about 20% off, and the worst 73%. The finer settings moved the mean transverse magnetoresistance at 100 T nm by a median 0.3% of itself and up to 20%, where it's over 0.001%. HSE06's k-mesh is twice as coarse as the others', and neither it nor the phonons' meshes were tested.", "lab_check": "Our Hall coefficients missed their lab check, which was fixed beforehand for equal paths. In 15 nonmagnetic compounds at room temperature, two of them silicides and none an aluminide, the main method's differed from the measured ones by a median 59%, with one sign wrong, and 5 of 14 elements' signs were wrong too. For equal times the compounds' differed by 57%, with no sign wrong. With the phonons' own scattering they differed by 39%, with no sign wrong, in the 14 that gave a value. Most of the measurements are of films or were read off figures, and three doubtful ones were left out. Other studies of three of our worst misses, which we looked for only afterwards, differ from those used by up to tenfold and lie nearer to ours, so these figures may overstate our errors up to twofold.", "series": ["The Li–Pt system: Hall coefficients", "Crystals in Fm-3m with 1+6 Pt and 1 X in the primitive cell: Hall coefficients"], "doubts": ["Some of these results are doubtful; see the notes after them."], "with_the_phonons'_scattering": "Its phonons weren't calculated, so its stability is unchecked too.", "Hall_coefficient_at_295_K_for_assumed_scattering_1e-10_m3_C": {"r²SCAN": {"equal_mean_free_paths": 0.198, "equal_relaxation_times": -0.455}, "PBEsol": {"equal_mean_free_paths": 0.228, "equal_relaxation_times": -0.242}, "LAK": {"equal_mean_free_paths": 0.193, "equal_relaxation_times": -0.535}, "HSE06": {"equal_mean_free_paths": 0.146, "equal_relaxation_times": -0.654}, "r²SCAN with spin–orbit coupling": {"equal_mean_free_paths": -0.016, "equal_relaxation_times": 0.134}}, "its_mean_for_equal_paths": {"sign": "It's within 0.05e-10 m³/C of zero in at least one method, so its sign is unsure.", "range_across_methods_1e-10_m3_C": 0.244, "as_percent_of_their_mean_size": 160.0, "equal_times_give_the_opposite_sign_in": ["r²SCAN", "PBEsol", "LAK", "HSE06"]}, "by_band_in_r²SCAN_for_equal_paths": {"about": "The bands near the Fermi level, upwards in energy, but for those with next to no part. Two that a screw axis sticks together on a face of the zone count as one.", "bands": [{"percent_of_the_conductivity": 0.8, "part_of_the_mean_Hall_coefficient_1e-10_m3_C": 0.061}, {"percent_of_the_conductivity": 1.1, "part_of_the_mean_Hall_coefficient_1e-10_m3_C": 0.062}, {"percent_of_the_conductivity": 1.3, "part_of_the_mean_Hall_coefficient_1e-10_m3_C": 0.068}, {"percent_of_the_conductivity": 1.9, "part_of_the_mean_Hall_coefficient_1e-10_m3_C": 0.079}, {"percent_of_the_conductivity": 2.7, "part_of_the_mean_Hall_coefficient_1e-10_m3_C": 0.095}, {"percent_of_the_conductivity": 13.6, "part_of_the_mean_Hall_coefficient_1e-10_m3_C": 0.273}, {"percent_of_the_conductivity": 16.3, "part_of_the_mean_Hall_coefficient_1e-10_m3_C": 0.206}, {"percent_of_the_conductivity": 26.9, "part_of_the_mean_Hall_coefficient_1e-10_m3_C": 0.347}, {"percent_of_the_conductivity": 21.7, "part_of_the_mean_Hall_coefficient_1e-10_m3_C": -0.29}, {"percent_of_the_conductivity": 13.7, "part_of_the_mean_Hall_coefficient_1e-10_m3_C": -0.703}]}, "magnetoresistance": {"about": "The rise of the resistivity in a field, in % and to no finer than 0.001, for equal paths. It depends only on the field times the path. A mean is over fields and currents along x, y and z. These values have no lab check.", "transverse_mean": {"r²SCAN": {"100 T nm": 4.4, "1000 T nm": 66.0}, "PBEsol": {"100 T nm": 4.4, "1000 T nm": 66.0}, "LAK": {"100 T nm": 4.4, "1000 T nm": 66.0}, "HSE06": {"100 T nm": 4.1, "1000 T nm": 67.0}, "r²SCAN with spin–orbit coupling": {"100 T nm": 2.4, "1000 T nm": 53.0}}, "longitudinal_mean": {"r²SCAN": {"100 T nm": 3.1, "1000 T nm": 43.0}, "PBEsol": {"100 T nm": 3.2, "1000 T nm": 44.0}, "LAK": {"100 T nm": 3.2, "1000 T nm": 43.0}, "HSE06": {"100 T nm": 3.0, "1000 T nm": 45.0}, "r²SCAN with spin–orbit coupling": {"100 T nm": 1.5, "1000 T nm": 38.0}}}, "Fermi_surface": {"r²SCAN": {"rho_lambda_1e-16_ohm_m2": 5.4, "mean_speed_1e5_m_s": 5.35, "ballistic_conductance_1e15_S_m2": {"(001)": 1.39, "(110)": 1.39, "(111)": 1.31}}, "PBEsol": {"rho_lambda_1e-16_ohm_m2": 5.27, "mean_speed_1e5_m_s": 5.13, "ballistic_conductance_1e15_S_m2": {"(001)": 1.42, "(110)": 1.42, "(111)": 1.34}}, "LAK": {"rho_lambda_1e-16_ohm_m2": 5.48, "mean_speed_1e5_m_s": 5.4, "ballistic_conductance_1e15_S_m2": {"(001)": 1.37, "(110)": 1.37, "(111)": 1.29}}, "HSE06": {"rho_lambda_1e-16_ohm_m2": 6.06, "mean_speed_1e5_m_s": 6.42, "ballistic_conductance_1e15_S_m2": {"(001)": 1.24, "(110)": 1.24, "(111)": 1.17}}, "r²SCAN with spin–orbit coupling": {"rho_lambda_1e-16_ohm_m2": 6.28, "mean_speed_1e5_m_s": 4.53, "ballistic_conductance_1e15_S_m2": {"(001)": 1.18, "(110)": 1.2, "(111)": 1.15}}}, "at_0_K": {"Hall_coefficient_1e-10_m3_C": {"r²SCAN": {"equal_mean_free_paths": 0.182, "equal_relaxation_times": -0.375}}, "largest_change_of_a_component_with_finer_meshes_and_sheets_in_r²SCAN": {"equal_mean_free_paths": {"1e-10_m3_C": 0.005, "percent_of_the_largest_component": 2.8}, "equal_relaxation_times": {"1e-10_m3_C": 0.012, "percent_of_the_largest_component": 3.1}}}, "copper_calculated_likewise": {"Hall_coefficient_at_295_K_1e-10_m3_C": {"with_the_phonons'_scattering": {"r²SCAN": -0.399, "PBEsol": -0.389, "RPBE": -0.477}, "equal_mean_free_paths": {"r²SCAN": -0.357, "PBEsol": -0.358, "LAK": -0.35, "HSE06": -0.375}, "equal_relaxation_times": {"r²SCAN": -0.452, "PBEsol": -0.453, "LAK": -0.444, "HSE06": -0.472}}, "transverse_magnetoresistance_at_100_T_nm_percent": {"r²SCAN": 0.027, "PBEsol": 0.027, "LAK": 0.027, "HSE06": 0.028}}, "structure_in_r²SCAN": {"conventional_cell": {"lengths_A": [7.7973, 7.7973, 7.7973], "angles_deg": [90.0, 90.0, 90.0]}, "primitive_vectors_A": [[0.0, 3.8987, 3.8987], [3.8987, 0.0, 3.8987], [3.8987, 3.8987, 0.0]], "fractional_sites": [["Li", 0.0, 0.0, 0.0], ["Pt", 0.5, 0.5, 0.5], ["Pt", 0.5, 0.0, 0.0], ["Pt", 0.0, 0.5, 0.5], ["Pt", 0.0, 0.5, 0.0], ["Pt", 0.5, 0.0, 0.5], ["Pt", 0.0, 0.0, 0.5], ["Pt", 0.5, 0.5, 0.0]]}, "notes_on_the_results": {"doubts": ["In HSE06 the program warned of a possible lower state, with a gap or unpaired spins, though true metals can get that warning too. None was searched for.", "The mean Hall coefficient's sign depends on the scattering: r²SCAN's for equal paths is the opposite of that for equal times, and so may be wrong.", "In r²SCAN its bands' parts of the mean Hall coefficient for equal paths nearly cancel, so unequal scattering could change even its sign."]}, "run_times": ["r²SCAN relaxation of the crystal, with a search for lower electronic states, in our DFT code (8 atoms): 91 s on 32 vCPUs (AMD EPYC 9755).", "r²SCAN Fermi sheets at 295 K, with their orbits in a magnetic field, in our DFT code, in which at least one calculation stopped for want of memory, 2 runs: 44 to 51 s each on 16 vCPUs (AMD EPYC 9755, Intel Xeon).", "r²SCAN Fermi sheets at 295 K, with their orbits in a magnetic field, in our DFT code, in which at least one calculation stopped for want of memory: 48 s on 32 vCPUs (Intel Xeon).", "r²SCAN Fermi sheets at 295 K, with their orbits in a magnetic field, in our DFT code (8 atoms): 503 s on 32 vCPUs (Intel Xeon).", "r²SCAN Fermi sheets at 0 K, with their orbits in a magnetic field, in our DFT code (8 atoms): 70 s on 16 vCPUs (Intel Xeon).", "PBEsol Fermi sheets at 295 K, with their orbits in a magnetic field, in our DFT code, in which at least one calculation stopped for want of memory, 2 runs: 56 to 59 s each on 16 vCPUs (AMD EPYC 9R45, Intel Xeon).", "PBEsol Fermi sheets at 295 K, with their orbits in a magnetic field, in our DFT code (8 atoms): 254 s on 32 vCPUs (Intel Xeon).", "LAK Fermi sheets at 295 K, with their orbits in a magnetic field, in our DFT code, in which at least one calculation stopped for want of memory, 2 runs: 26 to 49 s each on 16 vCPUs (AMD EPYC, Intel Xeon).", "LAK Fermi sheets at 295 K, with their orbits in a magnetic field, in our DFT code, in which at least one calculation stopped for want of memory: 151 s on 32 vCPUs (Intel Xeon).", "LAK Fermi sheets at 295 K, with their orbits in a magnetic field, in our DFT code (8 atoms): 276 s on 32 vCPUs (Intel Xeon).", "HSE06 Fermi sheets at 295 K, with their orbits in a magnetic field, in our DFT code, in which at least one calculation stopped for want of memory, 2 runs: 32 to 51 s each on 16 vCPUs (AMD EPYC, AMD EPYC 9R45).", "HSE06 Fermi sheets at 295 K, with their orbits in a magnetic field, in our DFT code, in which at least one calculation stopped for want of memory: 91 s on 32 vCPUs (Intel Xeon).", "HSE06 Fermi sheets at 295 K, with their orbits in a magnetic field, in our DFT code (8 atoms): 181 s on 32 vCPUs (Intel Xeon).", "r²SCAN with spin–orbit coupling Fermi sheets at 295 K, with their orbits in a magnetic field, in our DFT code, in which at least one calculation stopped for want of memory, 2 runs: 69 to 104 s each on 16 vCPUs (AMD EPYC, AMD EPYC 9755).", "r²SCAN with spin–orbit coupling Fermi sheets at 295 K, with their orbits in a magnetic field, in our DFT code (8 atoms): 66 s on 32 vCPUs (Intel Xeon).", "r²SCAN Fermi sheets at 0 K, with their orbits in a magnetic field, in our DFT code, in which at least one calculation stopped for want of memory: 56 s on 16 vCPUs (Intel Xeon).", "r²SCAN Fermi sheets at 0 K, with their orbits in a magnetic field, in our DFT code (8 atoms): 93 s on 32 vCPUs (Intel Xeon).", "r²SCAN Fermi sheets at 295 K, for the sum over their triangles, in our DFT code, in which at least one calculation stopped for want of memory: 71 s on 16 vCPUs (AMD EPYC).", "r²SCAN Fermi sheets at 295 K, for the sum over their triangles, in our DFT code, in which at least one calculation stopped for want of memory: 64 s on 32 vCPUs (Intel Xeon).", "r²SCAN Fermi sheets at 295 K, for the sum over their triangles, in our DFT code (8 atoms): 107 s on 32 vCPUs (AMD EPYC).", "PBEsol Fermi sheets at 295 K, for the sum over their triangles, in our DFT code, in which at least one calculation stopped for want of memory: 47 s on 16 vCPUs (AMD EPYC).", "PBEsol Fermi sheets at 295 K, for the sum over their triangles, in our DFT code, in which at least one calculation stopped for want of memory: 72 s on 32 vCPUs (Intel Xeon).", "PBEsol Fermi sheets at 295 K, for the sum over their triangles, in our DFT code (8 atoms): 78 s on 32 vCPUs (AMD EPYC).", "LAK Fermi sheets at 295 K, for the sum over their triangles, in our DFT code, in which at least one calculation stopped for want of memory: 236 s on 16 vCPUs (AMD EPYC).", "LAK Fermi sheets at 295 K, for the sum over their triangles, in our DFT code, in which at least one calculation stopped for want of memory: 252 s on 32 vCPUs (Intel Xeon).", "LAK Fermi sheets at 295 K, for the sum over their triangles, in our DFT code (8 atoms): 843 s on 32 vCPUs (AMD EPYC).", "HSE06 Fermi sheets at 295 K, for the sum over their triangles, in our DFT code, in which at least one calculation stopped for want of memory, 2 runs: 284 to 304 s each on 16 vCPUs (AMD EPYC).", "HSE06 Fermi sheets at 295 K, for the sum over their triangles, in our DFT code, in which at least one calculation stopped for want of memory, 2 runs: 242 to 416 s each on 32 vCPUs (AMD EPYC, Intel Xeon).", "HSE06 Fermi sheets at 295 K, for the sum over their triangles, in our DFT code, 2 runs (8 atoms): 389 to 1,311 s each on 32 vCPUs (AMD EPYC).", "r²SCAN with spin–orbit coupling Fermi sheets at 295 K, for the sum over their triangles, in our DFT code, in which at least one calculation stopped for want of memory: 86 s on 16 vCPUs (Intel Xeon).", "r²SCAN with spin–orbit coupling Fermi sheets at 295 K, for the sum over their triangles, in our DFT code, in which at least one calculation stopped for want of memory: 31 s on 32 vCPUs (AMD EPYC).", "r²SCAN with spin–orbit coupling Fermi sheets at 295 K, for the sum over their triangles, in our DFT code (8 atoms): 329 s on 32 vCPUs (AMD EPYC)."]}